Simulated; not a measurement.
{"formula": "Pt2AuAl4", "space_group": "C2/m", "property": "orbital make-up of the electronic states", "method": {"name": "r²SCAN, with Löwdin's projections of the states", "program": "our DFT code", "known_error": "In our tests on 61 crystals, our DFT code and VASP agreed within 0.05 eV on a centre and 1 point on a share nine times in ten, but another choice of orbitals often changes a share by 10 to 60% of itself, and typically moves a centre by 0.1 eV, or by 0.3 for an early metal's d and 0.7 for a metal's p."}, "notes": ["Our DFT code projects the states on free atoms' orbitals, made orthogonal by Löwdin's method, and our own script averages over energy, so counts and shares are approximate.", "A shell's centre is the mean energy of the middle 80% of its filled states, over all its element's atoms, and its marks are the means around their 10% and 90% points. Its count includes its share of the bonds, so a formally empty shell has one too.", "Energies are from the Fermi level, and states are counted down to −12 eV, or −17 for Al 3p. A shell may have gaps between its marks, so its centre is a mean and needn't be a level. Weight in a distant band can pull a mark far out, and the centre too.", "Densities of states are of both spins, and are converged to about 5%, except beside narrow peaks and in dips. Those at the Fermi level are averaged over about 0.1 eV, so beside a steep edge they take in its tail.", "The rest of the states lies in shells that aren't named, such as most elements' outer s, or in no orbital, as between the atoms. Most metals' empty p shells aren't projected on, so their neighbours' counts and shares take in part of that weight.", "These states are calculated without spin–orbit coupling, which would split Au 5d and Pt 5d."], "values": {"filled_shells": {"Pt 5d": {"electrons_per_atom": 9.1, "centre_eV": -4.27, "lower_mark_eV": -6.2, "upper_mark_eV": -2.6}, "Au 5d": {"electrons_per_atom": 9.6, "centre_eV": -5.32, "lower_mark_eV": -6.7, "upper_mark_eV": -3.6}, "Al 3p": {"electrons_per_atom": 2.0, "centre_eV": -4.0, "lower_mark_eV": -8.0, "upper_mark_eV": -0.6}}, "states_at_the_fermi_level_per_eV_per_atom": 0.3, "mean_states_per_eV_per_atom_in_ranges_from_the_fermi_level": {"−1.5 to 0 eV": 0.33, "−0.3 to 0 eV": 0.31, "0 to 0.3 eV": 0.31, "0 to 1.5 eV": 0.28}, "shares_at_the_fermi_level_percent": {"Al 3p": 60, "Pt 5d": 14, "Au 5d": 3, "the rest": 22}, "states_at_the_fermi_level_per_eV_per_atom_of_its_element": {"Pt 5d": 0.15, "Au 5d": 0.066, "Al 3p": 0.32}}, "structure": {"cell": {"a": 7.323, "b": 3.614, "c": 9.38, "beta": 104.13}, "sites": [["Pt", "4i", 0.0951, 0, 0.3026], ["Au", "2a", 0, 0, 0], ["Al", "4i", 0.1809, 0, 0.585], ["Al", "4i", 0.36, 0, 0.1613]], "relaxed_in": "r²SCAN", "starting_structure": "a calculated one from the Alexandria database"}, "ground_state": {"method": "r²SCAN", "program": "our DFT code", "energy_above_hull_meV_per_atom": 115, "magnetic_order": "none"}, "notes_on_the_results": {"notes": ["Within 1.5 eV of the Fermi level the density of states, per eV and atom and averaged over about 0.1 eV, is highest (0.37) at −0.45 eV. Within 1.5 eV of the Fermi level it is lowest (0.27) at the upper end of that range."]}, "run_times": {"this_property": ["Our DFT code, r²SCAN single point with density of states (7 atoms, 11×11×11 k-mesh, 21×21×21 k-mesh for the density of states): 66 s on 16 vCPUs (AMD EPYC)."]}}